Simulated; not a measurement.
{"case": "Se in place of P at the interface of In₀.₅Al₀.₅P on In₀.₅Ga₀.₅P(001)", "method": "The results below are calculated by density functional theory, and not measured. Each follows the name of its functional. The learned potential PET-MAD relaxed 72 starting structures. From its lowest and displacements of the best, r²SCAN in our DFT code (PAW, 500 eV, Gaussian smearing of 0.1 eV) relaxed 18 to 0.02 eV/Å on a shifted 3×3 k-mesh, and gave the listed sites' values on 7×7. The cell keeps the clean superlattice's size. HSE06, also in our DFT code, ran on the whole cell at r²SCAN's structures. Its value is its difference from r²SCAN on 3×3, added to r²SCAN's. Taking that on 2×2 instead moves the energies and shifts that are given by up to 0.01 eV. Band edges are the bulk crystal's in the same functional, placed in the cell by the potential at its atoms. For the lower density, only each region's lowest site, and any undistorted rival of a distorted one, were relaxed again by r²SCAN in a wider cell, with spin where they had it and values on 4×4. The meshes leave a change of under about 0.03 eV between the densities unresolved. A site has spin only where a moment is given. Nothing has spin–orbit coupling.", "check_against_measurements": "Eight partition energies, of B, P and As between Si or Ge and SiGe and of Be and Zn at junctions on GaAs and InP, were compared with values worked out from measured concentrations, after scaling to the measured alloy where that differed. r²SCAN had the preferred side right in all eight and missed them by 0.05 eV (root mean square), and HSE06 by 0.07 eV, against 0.12 eV for guessing no preference. Arsenic was tested only against Ge, and the values on Si are means over two ordered alloys, of which that with 25% Ge gave P no preference. No measurement tested the segregation energies to the interface itself, the shifts, the offsets, any interstitial, any other dopant or host, or any other sort of junction.", "numerical_checks": "In 13 cases at such junctions, r²SCAN single points in VASP came within 0.02 eV of our DFT code's for one segregation energy each and any shift, and a finer k-mesh moved those by up to 0.02 eV. A longer search found no lower site for that energy. In eight more, with Li, Na, Cu, Br, Tl, Pb, Sc and Cd, r²SCAN in VASP came within 0.03 eV.", "limits": "This is one ordered interface at 0 K, with one dopant atom in each cell. It has no steps, dislocations, vacancies, clusters or second phases, which can dominate a real sample, and nothing tests whether so much of the dopant would dissolve.", "interface": "Calculated figures here are r²SCAN's, unless another method is named. The cell is a coherent (001) superlattice of 28 Å of In₀.₅Ga₀.₅P and 28 Å of In₀.₅Al₀.₅P, in the zinc-blende structure, at r²SCAN's lattice constant of In₀.₅Ga₀.₅P (a = 5.679 Å). The In₀.₅Al₀.₅P is compressed by 0.1% in the plane. The In₀.₅Ga₀.₅P is an ordered stand-in for the random alloy, in which every P has two In and two Ga neighbours. Its cations have the CuAu order, along an axis in the interface's plane. The In₀.₅Al₀.₅P is an ordered stand-in for the random alloy, in which every P has two In and two Al neighbours. Its cations have the CuAu order, along an axis in the interface's plane. The two crystals share a plane of P at each interface, which is counted with the crystal below it. The atoms and the period were relaxed in r²SCAN from the ideal lattice's sites. No intermixed or stepped interface was tried, and there are no dislocations.", "definitions": "The segregation energy is that of the cell with Se on the lowest site found at the interface, less that with it on the lowest found in one side's interior, both in place of P. It is negative where the dopant prefers the interface, which reaches from about 3.5 Å under the boundary to 3.6 Å over it. The boundary is the height at which In₀.₅Ga₀.₅P, below, meets In₀.₅Al₀.₅P. The energies in sites count from that lowest site at the interface. Every cell is neutral and has one dopant, so in an interior too the dopants form a sheet. Its carriers can pass to the other side, 1 to 2 nm away, so that reference isn't a bulk crystal's at a set Fermi level. The shift is the rise that the dopant gives to the bands of In₀.₅Al₀.₅P against those of In₀.₅Ga₀.₅P, from the electrostatic potential at each side's deep atoms, followed along its slope to the boundary. Only one of the cell's two interfaces is doped. An offset is the edge of In₀.₅Al₀.₅P less that of In₀.₅Ga₀.₅P. It wasn't tried in place of In, Ga or Al or as an interstitial, where it may lie lower.", "dopant_density_in_1e14_per_cm2": 1.55, "segregation_energy_eV": {"from the interior of In₀.₅Ga₀.₅P": {"r2SCAN": 0.04, "HSE06": 0.03}, "from the interior of In₀.₅Al₀.₅P": {"r2SCAN": -0.04, "HSE06": -0.02}}, "band_offset_shift_eV": {"r2SCAN": null, "HSE06": null}, "lowest_site_at_the_interface": {"relaxed_in": "r2SCAN", "place": "the third atomic layer of In₀.₅Ga₀.₅P", "sort": "in place of P", "height_over_the_boundary_A": -2.8, "neighbours": "2 Ga at 2.57 to 2.58 Å and 2 In at 2.68 Å", "replaces_atom": 69}, "partition_energy_eV": {"inside In₀.₅Al₀.₅P less inside In₀.₅Ga₀.₅P": {"r2SCAN": 0.08, "HSE06": 0.05}}, "band_offsets_eV": {"r2SCAN": {"clean": {"valence": -0.23, "conduction": 0.32}}, "HSE06": {"clean": {"valence": -0.23, "conduction": 0.28}}}, "at_a_lower_density_in_r2SCAN": {"dopant_density_in_1e14_per_cm2": 0.78, "segregation_energy_eV": {"from the interior of In₀.₅Ga₀.₅P": 0.07, "from the interior of In₀.₅Al₀.₅P": -0.02}, "band_offset_shift_eV": null, "neighbours_at_the_interface": "2 Ga at 2.57 to 2.58 Å and 2 In at 2.68 Å"}, "sites": [{"relaxed_in": "r2SCAN", "place": "the interior of In₀.₅Ga₀.₅P", "sort": "in place of P", "height_over_the_boundary_A": -14.2, "neighbours": "2 Ga at 2.57 Å and 2 In at 2.67 Å", "replaces_atom": 37, "counts_as_the_interface": false, "energy_eV": {"r2SCAN": -0.04, "HSE06": -0.03}}, {"relaxed_in": "r2SCAN", "place": "the seventh atomic layer of In₀.₅Ga₀.₅P", "sort": "in place of P", "height_over_the_boundary_A": -8.5, "neighbours": "2 Ga at 2.57 Å and 2 In at 2.67 Å", "replaces_atom": 53, "counts_as_the_interface": false, "energy_eV": {"r2SCAN": -0.03}}, {"relaxed_in": "r2SCAN", "place": "the third atomic layer of In₀.₅Ga₀.₅P", "sort": "in place of P", "height_over_the_boundary_A": -2.8, "neighbours": "2 Ga at 2.57 to 2.58 Å and 2 In at 2.68 Å", "replaces_atom": 69, "counts_as_the_interface": true, "energy_eV": {"r2SCAN": 0.0, "HSE06": 0.0}, "band_offset_shift_eV": {"r2SCAN": null, "HSE06": null}}, {"relaxed_in": "r2SCAN", "place": "the first atomic layer of In₀.₅Ga₀.₅P", "sort": "in place of P", "height_over_the_boundary_A": 0.0, "neighbours": "1 Al at 2.51 Å, 1 Ga at 2.62 Å and 2 In at 2.70 to 2.71 Å", "replaces_atom": 77, "counts_as_the_interface": true, "energy_eV": {"r2SCAN": 0.01, "HSE06": 0.01}, "band_offset_shift_eV": {"r2SCAN": null, "HSE06": null}}, {"relaxed_in": "r2SCAN", "place": "the second atomic layer of In₀.₅Al₀.₅P", "sort": "in place of P", "height_over_the_boundary_A": 2.8, "neighbours": "2 Al at 2.54 Å and 2 In at 2.73 to 2.74 Å", "replaces_atom": 85, "counts_as_the_interface": true, "energy_eV": {"r2SCAN": 0.04}, "band_offset_shift_eV": {"r2SCAN": null}}, {"relaxed_in": "r2SCAN", "place": "the interior of In₀.₅Al₀.₅P", "sort": "in place of P", "height_over_the_boundary_A": 14.2, "neighbours": "2 Al at 2.54 Å and 2 In at 2.74 Å", "replaces_atom": 117, "counts_as_the_interface": false, "energy_eV": {"r2SCAN": 0.04, "HSE06": 0.02}}], "change_in_an_electrons_potential_energy": {"about": "In r²SCAN, with the dopant on that lowest site: the median over the other atoms in slices of 4 Å, against the deep atoms of In₀.₅Ga₀.₅P.", "height_over_the_boundary_A": [-26, -22, -18, -14, -10, -6, -1, 2, 6, 10, 14, 18, 22, 26, 28], "eV": [0.03, 0.04, 0.04, 0.01, -0.06, -0.25, -0.31, -0.19, -0.13, -0.08, -0.05, -0.02, 0.0, 0.01, 0.02]}, "why_null": ["For r²SCAN's shift, HSE06's shift, the lower density's shift and a shift in sites: the doped cell has a partly filled band or bent bands, so that the shift depends on where it's read."], "structures": {"about": "Cartesian positions in Å, both relaxed in r²SCAN. The doped one has the lowest site at the interface, and began from PET-MAD's relaxed structure. Atoms count from 1.", "cell": [[8.032, 0.0, 0.0], [0.0, 8.032, 0.0], [0.0, 0.0, 56.7948]], "boundary_z": 27.65, "clean": ["In 0.000 -0.001 0.709", "In 4.016 4.017 0.709", "Ga 4.015 0.001 0.718", "Ga 0.000 4.015 0.718", "P 2.092 -0.088 2.131", "P 6.108 3.928 2.131", "P 5.939 0.087 2.131", "P 1.923 4.103 2.131", "In 2.006 2.008 3.546", "In 6.024 6.024 3.546", "Ga 2.008 6.024 3.549", "Ga 6.022 2.008 3.549", "P 4.099 1.923 4.965", "P 0.085 5.938 4.965", "P 3.931 6.111 4.965", "P -0.088 2.094 4.965", "In -0.001 0.000 6.382", "In 4.013 4.017 6.383", "Ga 4.015 0.001 6.382", "Ga -0.002 4.016 6.383", "P 2.093 -0.084 7.800", "P 6.108 3.932 7.800", "P 5.936 0.088 7.800", "P 1.920 4.103 7.800", "In 2.003 2.009 9.218", "In 6.021 6.026 9.218", "Ga 2.006 6.026 9.217", "Ga 6.019 2.010 9.217", "P 4.098 1.927 10.635", "P 0.083 5.941 10.635", "P 3.927 6.114 10.635", "P -0.090 2.097 10.635", "In -0.005 0.003 12.053", "In 4.010 4.020 12.053", "Ga 4.011 0.005 12.052", "Ga -0.005 4.019 12.052", "P 2.089 -0.079 13.470", "P 6.104 3.936 13.470", "P 5.933 0.092 13.470", "P 1.916 4.108 13.471", "In 2.001 2.014 14.888", "In 6.017 6.030 14.887", "Ga 2.002 6.031 14.888", "Ga 6.017 2.014 14.887", "P 4.095 1.931 16.305", "P 0.079 5.945 16.305", "P 3.924 6.118 16.305", "P -0.093 2.101 16.305", "In -0.006 0.007 17.723", "In 4.009 4.025 17.724", "Ga 4.009 0.009 17.723", "Ga -0.008 4.023 17.723", "P 2.088 -0.077 19.141", "P 6.103 3.939 19.141", "P 5.931 0.095 19.140", "P 1.914 4.110 19.140", "In 2.003 2.016 20.559", "In 6.019 6.033 20.559", "Ga 2.002 6.032 20.558", "Ga 6.018 2.016 20.558", "P 4.097 1.931 21.976", "P 0.081 5.945 21.976", "P 3.924 6.117 21.976", "P -0.092 2.100 21.976", "In -0.002 0.006 23.395", "In 4.012 4.024 23.395", "Ga 4.012 0.008 23.391", "Ga -0.005 4.022 23.392", "P 2.093 -0.081 24.811", "P 6.108 3.936 24.811", "P 5.933 0.088 24.809", "P 1.916 4.102 24.810", "In 2.009 2.010 26.233", "In 6.024 6.029 26.233", "Ga 2.007 6.026 26.224", "Ga 6.024 2.011 26.223", "P 4.107 1.921 27.649", "P 0.090 5.936 27.649", "P 3.925 6.110 27.648", "P -0.090 2.093 27.648", "In 0.003 -0.001 29.070", "In 4.018 4.015 29.071", "Al 4.018 -0.002 29.066", "Al 0.001 4.014 29.065", "P 2.102 -0.095 30.490", "P 6.117 3.923 30.490", "P 5.936 0.083 30.490", "P 1.918 4.098 30.490", "In 2.013 2.001 31.914", "In 6.028 6.019 31.915", "Al 2.011 6.017 31.911", "Al 6.028 2.003 31.911", "P 4.112 1.911 33.335", "P 0.095 5.926 33.335", "P 3.929 6.106 33.335", "P -0.086 2.091 33.335", "In 0.005 -0.007 34.757", "In 4.020 4.008 34.758", "Al 4.022 -0.008 34.756", "Al 0.004 4.008 34.757", "P 2.104 -0.099 36.179", "P 6.119 3.917 36.179", "P 5.939 0.081 36.179", "P 1.922 4.098 36.180", "In 2.014 1.999 37.602", "In 6.029 6.015 37.602", "Al 2.014 6.016 37.601", "Al 6.029 1.999 37.601", "P 4.112 1.910 39.024", "P 0.096 5.926 39.024", "P 3.931 6.107 39.024", "P -0.085 2.091 39.024", "In 0.004 -0.007 40.446", "In 4.019 4.009 40.446", "Al 4.021 -0.008 40.447", "Al 0.003 4.009 40.446", "P 2.103 -0.096 41.868", "P 6.117 3.920 41.868", "P 5.938 0.085 41.869", "P 1.921 4.101 41.868", "In 2.010 2.003 43.290", "In 6.026 6.019 43.291", "Al 2.010 6.019 43.290", "Al 6.027 2.003 43.291", "P 4.109 1.914 44.712", "P 0.092 5.930 44.712", "P 3.928 6.111 44.713", "P -0.088 2.096 44.714", "In 0.000 -0.004 46.135", "In 4.015 4.013 46.134", "Al 4.017 -0.002 46.135", "Al 0.000 4.014 46.135", "P 2.098 -0.090 47.557", "P 6.114 3.926 47.557", "P 5.935 0.091 47.558", "P 1.918 4.107 47.557", "In 2.007 2.008 48.979", "In 6.024 6.025 48.979", "Al 2.008 6.024 48.980", "Al 6.024 2.009 48.980", "P 4.106 1.918 50.401", "P 0.090 5.934 50.402", "P 3.926 6.117 50.402", "P -0.091 2.101 50.402", "In 0.000 0.001 51.822", "In 4.015 4.017 51.822", "Al 4.016 0.002 51.826", "Al -0.001 4.018 51.826", "P 2.096 -0.091 53.247", "P 6.112 3.926 53.247", "P 5.935 0.094 53.246", "P 1.919 4.109 53.246", "In 2.008 2.009 54.666", "In 6.023 6.026 54.666", "Al 2.007 6.025 54.671", "Al 6.024 2.010 54.672", "P 4.102 1.918 56.089", "P 0.085 5.933 56.088", "P 3.929 6.115 56.088", "P -0.087 2.098 56.088"], "doped": ["In 0.007 0.014 0.695", "In 4.023 4.030 0.695", "Ga 4.023 0.015 0.704", "Ga 0.007 4.031 0.704", "P 2.100 -0.068 2.114", "P 6.116 3.947 2.115", "P 5.948 0.107 2.115", "P 1.932 4.123 2.115", "In 2.021 2.028 3.527", "In 6.036 6.044 3.527", "Ga 2.020 6.045 3.530", "Ga 6.036 2.028 3.530", "P 4.114 1.946 4.944", "P 0.099 5.963 4.943", "P 3.944 6.135 4.944", "P -0.072 2.119 4.944", "In 0.018 0.026 6.358", "In 4.033 4.042 6.358", "Ga 4.033 0.026 6.360", "Ga 0.018 4.043 6.357", "P 2.112 -0.056 7.775", "P 6.129 3.962 7.771", "P 5.957 0.117 7.774", "P 1.941 4.132 7.774", "In 2.030 2.040 9.189", "In 6.047 6.055 9.187", "Ga 2.030 6.055 9.190", "Ga 6.048 2.042 9.185", "P 4.128 1.961 10.600", "P 0.108 5.973 10.606", "P 3.955 6.145 10.604", "P -0.063 2.132 10.605", "In 0.025 0.038 12.017", "In 4.043 4.052 12.020", "Ga 4.047 0.040 12.012", "Ga 0.026 4.053 12.022", "P 2.127 -0.039 13.422", "P 6.136 3.968 13.440", "P 5.965 0.125 13.436", "P 1.951 4.144 13.437", "In 2.040 2.046 14.847", "In 6.053 6.065 14.852", "Ga 2.042 6.078 14.837", "Ga 6.053 2.046 14.854", "P 4.128 1.962 16.274", "P 0.127 5.993 16.254", "P 3.956 6.159 16.267", "P -0.052 2.133 16.266", "In 0.022 0.042 17.686", "In 4.043 4.065 17.675", "Ga 4.045 0.042 17.691", "Ga 0.042 4.072 17.655", "P 2.116 -0.052 19.113", "P 6.157 3.998 19.059", "P 5.965 0.133 19.116", "P 1.950 4.139 19.104", "In 2.034 2.044 20.520", "In 6.050 6.060 20.514", "Ga 2.031 6.056 20.523", "Ga 6.056 2.093 20.484", "P 4.147 1.995 21.914", "P 0.104 5.955 21.958", "P 3.958 6.128 21.943", "P -0.069 2.148 21.936", "In -0.111 0.043 23.291", "In 4.016 4.047 23.390", "Ga 4.129 0.063 23.253", "Ga -0.012 4.037 23.390", "Se 2.086 -0.097 24.817", "P 6.100 3.928 24.813", "P 5.923 0.083 24.808", "P 1.907 4.098 24.812", "In 1.955 2.106 26.335", "In 5.973 6.011 26.239", "Ga 1.929 5.892 26.370", "Ga 5.987 2.004 26.229", "P 4.076 1.891 27.667", "P -0.006 5.878 27.717", "P 3.892 6.067 27.685", "P -0.157 2.062 27.687", "In -0.047 -0.039 29.112", "In 3.984 3.977 29.118", "Al 3.973 -0.034 29.096", "Al -0.073 3.968 29.132", "P 2.058 -0.119 30.516", "P 6.060 3.875 30.563", "P 5.884 0.052 30.523", "P 1.870 4.069 30.515", "In 1.965 1.977 31.950", "In 5.978 5.991 31.959", "Al 1.965 5.989 31.941", "Al 5.975 1.958 31.970", "P 4.056 1.878 33.376", "P 0.052 5.904 33.364", "P 3.878 6.083 33.367", "P -0.130 2.058 33.371", "In -0.034 -0.036 34.796", "In 3.977 3.984 34.789", "Al 3.972 -0.037 34.796", "Al -0.037 3.984 34.785", "P 2.061 -0.122 36.217", "P 6.078 3.899 36.204", "P 5.896 0.061 36.207", "P 1.879 4.078 36.207", "In 1.975 1.982 37.631", "In 5.991 5.996 37.629", "Al 1.975 5.994 37.633", "Al 5.991 1.981 37.626", "P 4.076 1.896 39.046", "P 0.058 5.910 39.049", "P 3.895 6.090 39.049", "P -0.123 2.076 39.047", "In -0.027 -0.021 40.467", "In 3.990 3.993 40.470", "Al 3.989 -0.021 40.467", "Al -0.028 3.994 40.469", "P 2.073 -0.106 41.885", "P 6.089 3.909 41.888", "P 5.908 0.074 41.886", "P 1.891 4.089 41.886", "In 1.987 1.992 43.306", "In 6.003 6.009 43.307", "Al 1.987 6.009 43.305", "Al 6.003 1.992 43.307", "P 4.086 1.907 44.725", "P 0.070 5.924 44.725", "P 3.905 6.104 44.725", "P -0.110 2.088 44.725", "In -0.015 -0.010 46.145", "In 4.000 4.007 46.144", "Al 4.000 -0.009 46.145", "Al -0.016 4.007 46.144", "P 2.084 -0.095 47.564", "P 6.100 3.921 47.563", "P 5.919 0.086 47.564", "P 1.903 4.102 47.564", "In 1.998 2.005 48.983", "In 6.014 6.021 48.983", "Al 1.998 6.021 48.983", "Al 6.014 2.005 48.983", "P 4.097 1.919 50.402", "P 0.081 5.935 50.402", "P 3.917 6.117 50.403", "P -0.099 2.101 50.402", "In -0.004 0.003 51.820", "In 4.012 4.019 51.820", "Al 4.012 0.003 51.823", "Al -0.004 4.019 51.823", "P 2.093 -0.084 53.241", "P 6.109 3.932 53.241", "P 5.932 0.099 53.241", "P 1.916 4.115 53.241", "In 2.009 2.017 54.658", "In 6.026 6.032 54.657", "Al 2.009 6.033 54.663", "Al 6.025 2.017 54.663", "P 4.105 1.931 56.077", "P 0.089 5.947 56.078", "P 3.932 6.128 56.077", "P -0.084 2.112 56.078"]}, "run_times": ["r²SCAN relaxation in our DFT code, 19 runs (160 atoms): 151 to 425 s each on 16 vCPUs (AMD EPYC).", "search of the dopant's sites with the learned potential PET-MAD (160 atoms): 124 s on 16 vCPUs (AMD EPYC).", "r²SCAN single point in our DFT code, 16 runs (160 atoms): 44 to 246 s each on 16 vCPUs (AMD EPYC).", "r²SCAN single point in our DFT code, 11 runs (160 to 320 atoms): 246 to 656 s each on 32 vCPUs (AMD EPYC).", "HSE06 single point in our DFT code, 9 runs (160 atoms): 110 to 319 s each on 32 vCPUs (AMD EPYC).", "HSE06 single point in our DFT code (160 atoms): 191 s on 16 vCPUs (AMD EPYC).", "r²SCAN relaxation in our DFT code, 4 runs (320 atoms): 130 to 265 s each on 32 vCPUs (AMD EPYC).", "r²SCAN band edges of a bulk crystal in our DFT code, 4 runs (8 atoms): 6 to 13 s each on 16 vCPUs (AMD EPYC).", "HSE06 band edges of a bulk crystal in our DFT code, 2 runs (8 atoms): 25 to 29 s each on 16 vCPUs (AMD EPYC)."]}